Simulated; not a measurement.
{"property": "segregation of a dopant, solute or vacancy to a planar fault", "host": "Cu", "host_structure": "fcc", "fault": "extrinsic stacking fault on (1 1 1)", "guest": "P on a site of Cu", "series": ["Guests on sites of Cu at the extrinsic stacking fault on (1 1 1) in fcc Cu"], "definition": "A segregation energy is that of the cell with the guest at a site, less that with it at the reference, 12.4 Å from the fault's middle. A negative one means that the fault binds the guest.", "method": "r²SCAN, with plane waves and PAW, in a fixed periodic cell of 156 sites, in which the faults lie 27 Å apart and the guest 8.8 Å from its images. The learned potential PET-MAD, which knows no charge, relaxed 15 starts, with the guest or its neighbours pushed off each site. r²SCAN relaxed every atom, from each ideal site, keeping each start's symmetry. The plane waves faded out smoothly about a cutoff of 450 eV, with Gaussian smearing of 0.2 eV, and energies are taken to zero width. It was relaxed on 4×4×1 k-points, and its energy is on 7×7×2. The DFT code's search for lower electronic states ran on each final structure, on the coarser mesh, and included magnetic ones. PBEsol and RPBE repeated the main sites as single points on r²SCAN's structures, at 360 and 360 eV. The structures were scaled by 0.997 for PBEsol and 1.027 for RPBE, which brings the pure host to that functional's own volume. There is no spin–orbit coupling, and no vibration or temperature. Neighbours are listed out to 3.08 Å, or to 1.22 times the nearest one's distance if that is more.", "known_errors": "No segregation energy has been checked directly. The changes that they imply in an intrinsic fault's energy missed their check against four measured alloys of Cu and Ag, with 5 to 10% of solute: all fell, as measured, but the median error was 75% (8 mJ/m²), and the three of Cu fell too far. Wider or longer cells, or denser k-meshes, moved the energies of ten substitutional solutes in nonmagnetic elemental metals by 0.005 eV (5%) on average, and at most by 0.02. Larger cells weren't tried in compounds. A search with three times the starts and no symmetry changed one of 13 cases drawn at random, none of them an interstitial, by over 0.01 eV. That was Ni in TiN, by 0.06, which can leave its site in several directions. A metal's expansion is an estimate, corrected by the finer mesh's stress and a guessed stiffness, and can differ by 0.05 Å from its relaxed structure's.", "segregation_energy_on_the_site_nearest_the_fault's_middle_eV": {"r2SCAN": -0.132, "PBEsol": -0.137, "RPBE": -0.096}, "agreement": "The methods agree on the sign. They span 0.041, or 34% of their mean size.", "sites": [{"height_ang": 0.0, "segregation_energy_eV": {"r2SCAN": -0.132, "PBEsol": -0.137, "RPBE": -0.096}, "r2SCAN": {"without_the_guest": {"stacking": "cubic", "neighbours_ang": "12 Cu at 2.529", "bader_charge_e": 0.0}, "neighbours_ang": "6 Cu at 2.527, 6 Cu at 2.532", "move_off_the_site_ang": 0.0, "bader_charge_e": -0.57, "segregation_on_the_coarser_mesh_eV": -0.128}}, {"height_ang": -2.07, "segregation_energy_eV": {"r2SCAN": -0.104, "PBEsol": -0.102, "RPBE": -0.078}, "r2SCAN": {"without_the_guest": {"stacking": "hexagonal", "neighbours_ang": "12 Cu at 2.530", "bader_charge_e": 0.0}, "neighbours_ang": "3 Cu at 2.520, 9 Cu at 2.530", "move_off_the_site_ang": 0.0, "bader_charge_e": -0.58, "segregation_on_the_coarser_mesh_eV": -0.091}}, {"height_ang": -4.14, "segregation_energy_eV": {"r2SCAN": -0.072}, "r2SCAN": {"without_the_guest": {"stacking": "cubic", "neighbours_ang": "9 Cu at 2.528, 3 Cu at 2.532", "bader_charge_e": 0.0}, "neighbours_ang": "3 Cu at 2.523, 6 Cu at 2.528, 3 Cu at 2.539", "move_off_the_site_ang": 0.01, "bader_charge_e": -0.57, "segregation_on_the_coarser_mesh_eV": -0.062}}, {"height_ang": -10.33, "segregation_energy_eV": {"r2SCAN": 0.0}, "r2SCAN": {"without_the_guest": {"stacking": "cubic", "neighbours_ang": "12 Cu at 2.528", "bader_charge_e": 0.0}, "neighbours_ang": "12 Cu at 2.529", "move_off_the_site_ang": 0.0, "bader_charge_e": -0.57, "segregation_on_the_coarser_mesh_eV": 0.002}}, {"height_ang": -12.39, "role": "the reference", "stands_at_eV": 0.0, "r2SCAN": {"without_the_guest": {"stacking": "cubic", "neighbours_ang": "12 Cu at 2.528", "bader_charge_e": 0.0}, "neighbours_ang": "12 Cu at 2.530", "move_off_the_site_ang": 0.0, "bader_charge_e": -0.57}}], "change_in_the_fault's_energy_for_each_percent_of_those_sites_mJ_per_m2": {"about": "It's an estimate for dilute guests spread at random, with no segregation. One part sums the energies on the 5 atomic planes of Cu nearest the fault, and is uncertain by about 0.7, from the reference alone. The other is from the fault's own stress, as each per cent changes the lattice by +0.039%, taken as alike along all axes.", "r2SCAN": -13.9, "its_parts": {"from_the_sites": -14.0, "from_the_lattice": 0.1}}, "relaxation_volume_at_the_reference_from_the_cell's_pressure_r2SCAN_ang3": 1.3, "clean_fault_r2SCAN": {"energy_mJ_per_m2": 52.7, "expansion_along_the_normal_ang": 0.01, "volume_for_each_site_ang3": 11.43}, "perfect_crystal_r2SCAN": {"space_group": "Fm-3m (225)", "unstrained_cell_to_which_the_indices_refer": {"a_ang": 3.576, "b_ang": 3.576, "c_ang": 3.576, "alpha": 90.0, "beta": 90.0, "gamma": 90.0}, "bulk_modulus_at_fixed_shape_and_sites_GPa": 162}, "structures_r2SCAN": {"about": "The atoms are those nearest the guest, in Å from it, with z along the fault's normal.", "cell_ang": [[7.585, -4.379, 0.0], [0.0, 8.759, 0.0], [0.0, 0.0, 26.848]], "at_a_height_of_0.0_ang": ["P 0.000 0.000 0.000", "Cu 1.263 2.188 0.000", "Cu 2.527 0.000 0.000", "Cu -1.263 -2.188 0.000", "Cu 1.263 -2.188 0.000", "Cu -2.527 0.000 0.000", "Cu -1.263 2.188 0.000", "Cu -1.262 -0.729 -2.070", "Cu 0.000 1.458 -2.070", "Cu -1.262 0.729 2.070", "Cu 1.262 -0.729 -2.070", "Cu 0.000 -1.458 2.070", "Cu 1.262 0.729 2.070", "Cu -2.545 -1.469 2.087", "Cu 2.545 1.469 -2.087", "Cu 2.545 -1.469 2.087", "Cu 0.000 -2.939 -2.087", "Cu 0.000 2.939 2.087", "Cu -2.545 1.469 -2.087", "Cu 0.000 0.000 -4.140", "Cu 0.000 0.000 4.140", "Cu 3.789 -0.726 -2.070", "Cu -2.523 -2.918 -2.070", "Cu 3.789 0.726 2.070", "Cu -1.265 3.644 -2.070", "Cu -2.523 2.918 2.070", "Cu -1.265 -3.644 2.070", "Cu 1.265 3.644 -2.070", "Cu 2.523 -2.918 -2.070", "Cu 1.265 -3.644 2.070"], "at_the_reference": ["P 0.000 0.000 0.000", "Cu 1.264 2.190 0.000", "Cu 2.529 0.000 0.000", "Cu -1.264 -2.190 0.000", "Cu 1.264 -2.190 0.000", "Cu -2.529 0.000 0.000", "Cu -1.264 2.190 0.000", "Cu 1.263 0.729 -2.067", "Cu -1.263 -0.729 2.068", "Cu 1.263 -0.729 2.068", "Cu 0.000 -1.459 -2.067", "Cu 0.000 1.459 2.068", "Cu -1.263 0.729 -2.067", "Cu 2.546 1.470 2.086", "Cu -2.547 -1.470 -2.085", "Cu 0.000 -2.940 2.086", "Cu 2.547 -1.470 -2.085", "Cu -2.546 1.470 2.086", "Cu 0.000 2.940 -2.085", "Cu 2.522 2.918 -2.068", "Cu 3.788 0.725 -2.068", "Cu -1.266 -3.643 -2.068", "Cu 1.266 -3.643 -2.068", "Cu -3.788 0.725 -2.068", "Cu -2.522 2.918 -2.068", "Cu -3.788 -0.725 2.068", "Cu -2.522 -2.918 2.068", "Cu 2.522 -2.918 2.068", "Cu 3.788 -0.725 2.068", "Cu -1.266 3.643 2.068"]}, "run_times": ["r²SCAN relaxation of the perfect crystal, in the DFT code (1 atoms): 12 s on 8 vCPUs (AMD EPYC).", "r²SCAN relaxation of a fault, with single points of it and of the perfect crystal, in the DFT code (13 atoms): 270 s on 16 vCPUs (AMD EPYC).", "a search of a guest's sites and forms on the learned potential PET-MAD (156 atoms): 56 s on 16 vCPUs (Intel Xeon).", "r²SCAN runs of the wide cell without a guest, in the DFT code, 2 runs (156 atoms): 202 to 492 s each on 16 vCPUs (Intel Xeon).", "r²SCAN relaxation and single point of a guest at one site, in the DFT code, 5 runs (156 atoms): 1,211 to 3,540 s each on 16 vCPUs (AMD EPYC, AMD EPYC 9755, Intel Xeon).", "PBEsol search for the perfect crystal's volume, in the DFT code (1 atoms): 4 s on 8 vCPUs (AMD EPYC).", "PBEsol single points on r²SCAN's structures, in the DFT code, 3 runs (156 atoms): 323 to 1,225 s each on 16 vCPUs (AMD EPYC 9R45, Intel Xeon, Intel Xeon 6975P-C).", "RPBE search for the perfect crystal's volume, in the DFT code (1 atoms): 6 s on 8 vCPUs (AMD EPYC).", "RPBE single points on r²SCAN's structures, in the DFT code, 3 runs (156 atoms): 328 to 1,120 s each on 16 vCPUs (AMD EPYC, Intel Xeon, Intel Xeon 6975P-C)."]}